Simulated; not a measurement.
{"formula": "BaCo3V2O8(OH)2", "space_group": "R-3m", "property": "infrared spectrum", "method": {"name": "r²SCAN+U (U = 2.3 eV on Co and 1 eV on V), from the harmonic vibrations at Γ and the Born charges, with those charges from Berry phases, and with the electronic permittivity in HSE06", "program": "dft", "known_error": "In our tests of r²SCAN on 200 measured infrared and Raman lines of 41 crystals, half of the frequencies were within 1.6% and nine in ten within 7%, soft ones worst, but no intensity was compared with a measurement; none of those tests was on a magnet."}, "notes": ["In our tests HSE06's electronic permittivity was 5% below the measured one in MnO, and 7 to 25% below PBEsol+U's in four oxides.", "By symmetry, the optical modes are 6A1g + 7Eg, seen in Raman spectra alone; 8A2u + 10Eu, seen in infrared spectra alone; and 2A1u + A2g, seen in neither.", "Only a few kinds of bond are examined in naming a mode's motion, so it may also stretch others.", "The magnetic order has less symmetry than the atoms, and the modes are averaged over its domains, so any splitting that it causes is left out.", "The lines are at their harmonic, transverse frequencies, and a negative one is imaginary. Stability away from Γ wasn't calculated. Intensities are areas, averaged over directions and for a mole of the formula as it's written. A relative one has the largest as 100, and is null where symmetry forbids the line. Brackets give the direction of the field that is absorbed. Only the main shares of the kinetic energy are given.", "The remaining notes are on the crystal's structure and ground state.", "In our tests on oxides, the gap in r²SCAN with a U missed measured ones by 0.5 eV on average, and was about as often too wide as too narrow.", "r²SCAN+U can choose the wrong magnetic order, or give one to a crystal that really has none."], "caution": "Some of these results are doubtful; see the notes after them.", "values": {"infrared_active_lines": 18, "strongest_line_cm-1": 3127, "its_intensity_km_per_mol": 8159, "total_intensity_km_per_mol": 19467, "highest_polar_longitudinal_frequency_cm-1": 3209, "lines": [{"frequency_cm-1": -7, "symmetry": "Eu (⊥ c)", "relative_intensity": 2, "raman_active": false, "kinetic_energy": "Ba 58%, O 31%"}, {"frequency_cm-1": 103, "symmetry": "A1u", "relative_intensity": null, "raman_active": false, "kinetic_energy": "Co 95%"}, {"frequency_cm-1": 115, "symmetry": "A2u (∥ c)", "relative_intensity": 1, "raman_active": false, "kinetic_energy": "Ba 75%"}, {"frequency_cm-1": 118, "symmetry": "Eu (⊥ c)", "relative_intensity": 0, "raman_active": false, "kinetic_energy": "O 46%, Co 37%, Ba 16%"}, {"frequency_cm-1": 127, "symmetry": "Eg", "relative_intensity": null, "raman_active": true, "kinetic_energy": "O 67%, V 33%"}, {"frequency_cm-1": 162, "symmetry": "Eu (⊥ c)", "relative_intensity": 0, "raman_active": false, "kinetic_energy": "Co 74%, O 21%"}, {"frequency_cm-1": 172, "symmetry": "Eg", "relative_intensity": null, "raman_active": true, "kinetic_energy": "O 87%"}, {"frequency_cm-1": 182, "symmetry": "A1g", "relative_intensity": null, "raman_active": true, "kinetic_energy": "V 55%, O 45%"}, {"frequency_cm-1": 194, "symmetry": "Eu (⊥ c)", "relative_intensity": 5, "raman_active": false, "kinetic_energy": "Co 84%"}, {"frequency_cm-1": 215, "symmetry": "Eu (⊥ c)", "relative_intensity": 10, "raman_active": false, "kinetic_energy": "O 46%, Co 35%, V 18%"}, {"frequency_cm-1": 230, "symmetry": "A2u (∥ c)", "relative_intensity": 5, "raman_active": false, "kinetic_energy": "Co 47%, V 30%, O 22%"}, {"frequency_cm-1": 236, "symmetry": "A2g", "relative_intensity": null, "raman_active": false, "kinetic_energy": "O 100%"}, {"frequency_cm-1": 272, "symmetry": "A2u (∥ c)", "relative_intensity": 0, "raman_active": false, "kinetic_energy": "Co 75%, O 23%"}, {"frequency_cm-1": 277, "symmetry": "A1u", "relative_intensity": null, "raman_active": false, "kinetic_energy": "O 95%"}, {"frequency_cm-1": 329, "symmetry": "Eg", "relative_intensity": null, "raman_active": true, "kinetic_energy": "O 99%"}, {"frequency_cm-1": 362, "symmetry": "A2u (∥ c)", "relative_intensity": 3, "raman_active": false, "kinetic_energy": "O 74%, Co 16%"}, {"frequency_cm-1": 365, "symmetry": "Eg", "relative_intensity": null, "raman_active": true, "kinetic_energy": "O 87%"}, {"frequency_cm-1": 370, "symmetry": "Eu (⊥ c)", "relative_intensity": 2, "raman_active": false, "kinetic_energy": "O 94%"}, {"frequency_cm-1": 381, "symmetry": "Eu (⊥ c)", "relative_intensity": 0, "raman_active": false, "kinetic_energy": "O 80%, V 16%"}, {"frequency_cm-1": 403, "symmetry": "A1g", "relative_intensity": null, "raman_active": true, "kinetic_energy": "O 93%"}, {"frequency_cm-1": 473, "symmetry": "Eg", "relative_intensity": null, "raman_active": true, "kinetic_energy": "O 90%", "motion": "shifts OH groups"}, {"frequency_cm-1": 487, "symmetry": "A1g", "relative_intensity": null, "raman_active": true, "kinetic_energy": "O 90%", "motion": "shifts OH groups"}, {"frequency_cm-1": 507, "symmetry": "Eu (⊥ c)", "relative_intensity": 7, "raman_active": false, "kinetic_energy": "O 71%, Co 24%", "motion": "shifts OH groups"}, {"frequency_cm-1": 583, "symmetry": "A2u (∥ c)", "relative_intensity": 1, "raman_active": false, "kinetic_energy": "O 68%, Co 25%", "motion": "shifts OH groups"}, {"frequency_cm-1": 725, "symmetry": "Eg", "relative_intensity": null, "raman_active": true, "kinetic_energy": "O 64%, V 36%", "motion": "stretches V–O"}, {"frequency_cm-1": 729, "symmetry": "Eu (⊥ c)", "relative_intensity": 61, "raman_active": false, "kinetic_energy": "O 62%, V 37%", "motion": "stretches V–O"}, {"frequency_cm-1": 780, "symmetry": "A2u (∥ c)", "relative_intensity": 14, "raman_active": false, "kinetic_energy": "O 87%", "motion": "stretches V–O"}, {"frequency_cm-1": 803, "symmetry": "A1g", "relative_intensity": null, "raman_active": true, "kinetic_energy": "O 91%", "motion": "stretches V–O"}, {"frequency_cm-1": 904, "symmetry": "A2u (∥ c)", "relative_intensity": 22, "raman_active": false, "kinetic_energy": "O 81%, V 18%", "motion": "stretches V–O"}, {"frequency_cm-1": 910, "symmetry": "A1g", "relative_intensity": null, "raman_active": true, "kinetic_energy": "O 74%, V 25%", "motion": "stretches V–O"}, {"frequency_cm-1": 1012, "symmetry": "Eg", "relative_intensity": null, "raman_active": true, "kinetic_energy": "H 95%", "motion": "turns OH groups"}, {"frequency_cm-1": 1036, "symmetry": "Eu (⊥ c)", "relative_intensity": 6, "raman_active": false, "kinetic_energy": "H 94%", "motion": "turns OH groups"}, {"frequency_cm-1": 3127, "symmetry": "A2u (∥ c)", "relative_intensity": 100, "raman_active": false, "kinetic_energy": "H 94%", "motion": "stretches O–H"}, {"frequency_cm-1": 3129, "symmetry": "A1g", "relative_intensity": null, "raman_active": true, "kinetic_energy": "H 93%", "motion": "stretches O–H"}]}, "structure": {"cell": {"a": 5.911, "c": 21.1}, "sites": [["Ba", "3a", 0, 0, 0], ["Co", "9d", 0.5, 0, 0.5], ["V", "6c", 0, 0, 0.4134], ["O", "6c", 0, 0, 0.2126], ["O", "6c", 0, 0, 0.3345], ["O", "18h", 0.162, 0.838, 0.5612], ["H", "6c", 0, 0, 0.2596]], "relaxed_in": "r²SCAN+U (U = 2.3 eV on Co and 1 eV on V)", "starting_structure": "a measured one from the Crystallography Open Database"}, "ground_state": {"method": "r²SCAN+U", "program": "dft", "energy_above_hull_meV_per_atom": 0, "magnetic_order": "antiferromagnetic"}, "notes_on_the_results": {"notes": ["The Born charges, as means over directions and each element's atoms, are 2.85 for Ba, 2.28 for Co, 3.70 for V, −1.88 for O and 0.86 for H. A line's dipole needn't follow from the mean Born charges, since their principal values run from 1.67 to 2.81 for Co, from −3.77 to −0.83 for O and from 0.27 to 2.03 for H.", "The lowest vibration at Γ, at 7i cm⁻¹, is too near zero to tell whether the crystal would distort.", "A proton lies in a short hydrogen bond, which harmonic vibrations describe poorly."]}, "run_times": {"this_property": ["r²SCAN+U finite-difference Γ-point phonons with their ground state (36 atoms, 45 k-points, spin-polarised): 1.7 h on 16 vCPUs (AMD EPYC).", "r²SCAN+U single point with Berry-phase polarisation, 109 runs (36 atoms, 60 k-points, spin-polarised): 35 s to 4.2 min each on 16 vCPUs, summing to 2.8 h.", "HSE06 single point (36 atoms, 18 k-points, spin-polarised): 2.8 h on 16 vCPUs (AMD EPYC).", "HSE06 DFPT permittivity and Born charges with their ground state (36 atoms, 18 k-points, spin-polarised): 2.7 h on 32 vCPUs (AMD EPYC).", "Together these used 203 vCPU-hours."]}}